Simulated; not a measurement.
{"material": "amorphous SiO₂/largely crystalline HfO₂ with an oxide layer of 50% Al and 50% Ta", "family": "dipole layers between amorphous silica and largely crystalline hafnia", "design": {"dopant": "Ta", "codopant": "Al", "share": 50}, "added_cations_1e14_per_cm2": {"Al": 3.63, "Ta": 3.63}, "method": "Learned potentials made this structure. NEP89 quenched the two films, and PET-MAD relaxed them, and then, with every mass set to 25 u, melted the middle of the stack at 5000 K, held it at 3200 K for 4.5 ps, cooled it to 1400 K in 9 ps and then to 100 K, and relaxed it. r²SCAN at 500 eV (PAW, Γ point, dipole correction) then relaxed it for up to 12 steps, towards 0.12 eV/Å. Atoms tagged 0 stayed where the potentials put them, and those tagged 2 moved as one body. The undoped stacks' and crystalline oxides' values were calculated beforehand in the DFT code, with the same PAW files. A threshold shift is the vacuum step of a blank, which is the same stack with a layer of HfO₂, less this stack's.", "check_against_measurements": "This method missed its check: for six elements, differences between mean shifts were 0.32 V off, where 0.25 was allowed and predicting no change gives 0.44. That supports a large change's direction, and not its size. The other quantities are unchecked. Measured with Al alone, in other stacks: +40 mV for each 10¹⁴/cm² (Suarez-Segovia et al., IEEE Electron Device Letters), and +0.12 V for 0.56 nm of its oxide (Zheng et al., IEEE Transactions on Electron Devices, 2022).", "limits": "There is no silicon channel, gate metal or fixed charge, and the layer was put at the interface by hand. The potentials have no explicit long-range electrostatics. PET-MAD's energies favour large dipoles more than r²SCAN's do, so it probably exaggerates differences between layers. The slab's free faces can set its gap. The melt's height is fixed by an assumed volume for each oxide, which the added thickness mostly repeats.", "note": "This is one small glass. Its step scatters from glass to glass by 0.6 to 1.2 V, depending on the layer, so only the mean of many is a prediction. A state's shares are as the DFT code divides it among the atoms, and another division would give other shares.", "zero_of_the_shifts": "The blank only adds HfO₂ to HfO₂, which should shift nothing, yet its vacuum step lies 0.26 ± 0.05 V from that of the stack with no layer, for an unknown cause. So the zero of these shifts is unsure by about that much, and those from the blank were mostly more negative than the measured ones.", "threshold_shift_of_all_cells_V": {"mean": 0.101, "standard_error": 0.066, "cells": 125, "mean_from_the_stack_with_no_layer": 0.368}, "r2SCAN": {"vacuum_step_hafnia_less_silica_eV": -1.551, "slab_gap_eV": 4.453, "highest_filled_state_shares": {"Si": 0.0, "O": 0.95, "Hf": 0.01, "Al": 0.01, "Ta": 0.03}, "lowest_empty_state_shares": {"Si": 0.0, "O": 0.39, "Hf": 0.6, "Al": 0.0, "Ta": 0.0}, "threshold_shift_V": -0.075, "largest_force_left_eV_per_angstrom": 0.228, "dopants": {"Al": {"effective_coordination_number": 4.58, "oxygen_bond_angstrom": 1.833, "share_of_its_oxygens_on_Si": 0.33, "share_of_its_oxygens_on_Hf": 0.53}, "Ta": {"effective_coordination_number": 4.92, "oxygen_bond_angstrom": 1.938, "share_of_its_oxygens_on_Si": 0.24, "share_of_its_oxygens_on_Hf": 0.52}}, "Si_O_Si_bridges": 42, "oxygens_on_one_Si": 13, "O_O_bonds": 0}, "structure_from_the_learned_potentials": {"cell_angstrom": [10.5, 10.5, 29.0], "elements": "Si Si O O Si O O Si O Si Si Si O O O O Si Si O O O O Si O O O O O Si O Si O O O O O Si O Si O Si O O O O O O O O O Si O Si Si Si Si O Si O O O O O Si Si O O O O O O Si O O O O O O Hf O O O O O Hf O O Hf O Hf O O Hf O O O Hf Hf O Hf Hf O O Hf O O O O Hf Hf O Hf Hf Hf O O O O Hf O O O O O O O Hf O Hf Hf O O Hf O O O O Hf Hf Hf O Hf O O Al O O Al O Ta O O O O O Ta O O O O O Ta Al O O Al Ta O", "tags": "100111101110010111010010101001011010100111000111111010001110000100111010112212212112222221111121121222211212222121211112221111112122212121211122111111111111111111111111", "positions_angstrom": [[9.111, 3.98, 13.179], [10.06, 7.42, 6.334], [2.42, 7.739, 7.473], [3.82, 8.111, 9.851], [5.162, 0.733, 15.267], [0.63, 3.283, 9.576], [6.566, 4.603, 10.54], [6.4, 3.985, 6.881], [1.536, 0.939, 13.305], [2.371, 1.418, 12.005], [5.407, 1.712, 12.305], [7.18, 6.887, 6.028], [9.618, 8.591, 7.386], [10.136, 3.753, 17.55], [2.889, 2.609, 8.397], [0.762, 9.191, 9.676], [0.78, 3.604, 11.156], [7.774, 3.967, 9.634], [6.654, 5.325, 5.938], [0.804, 5.212, 11.236], [2.307, 5.9, 5.677], [6.117, 7.909, 5.297], [5.07, 4.585, 11.141], [0.992, 3.598, 6.871], [4.129, 3.974, 10.022], [8.722, 7.001, 5.468], [9.938, 7.342, 10.793], [6.251, 1.048, 8.445], [8.091, 9.01, 7.751], [9.8, 8.648, 15.046], [3.432, 8.661, 8.323], [1.842, 0.705, 10.665], [10.025, 3.116, 12.118], [0.709, 1.144, 8.318], [7.577, 3.526, 13.273], [4.889, 4.062, 7.45], [9.786, 5.798, 11.157], [2.571, 5.163, 8.151], [4.986, 8.916, 5.922], [2.037, 7.729, 11.599], [1.505, 0.061, 9.23], [0.019, 9.353, 12.267], [0.806, 8.001, 5.43], [0.138, 6.085, 7.095], [6.625, 2.439, 6.3], [3.938, 1.107, 12.06], [8.053, 2.34, 9.785], [9.11, 5.529, 12.604], [6.38, 1.038, 11.155], [9.005, 4.936, 10.025], [3.665, 7.525, 11.4], [2.778, 10.134, 8.316], [0.629, 8.399, 11.088], [1.266, 2.675, 8.206], [3.678, 4.028, 8.517], [6.469, 0.862, 6.82], [6.229, 6.356, 13.913], [1.688, 0.604, 18.586], [5.755, 1.349, 13.843], [7.447, 4.266, 8.08], [7.717, 10.283, 6.764], [4.834, 8.659, 7.529], [3.55, 8.438, 5.236], [7.223, 0.887, 9.72], [1.484, 5.181, 6.925], [7.299, 7.582, 7.514], [2.123, 3.004, 11.808], [7.937, 9.9, 9.272], [3.088, 5.624, 17.869], [5.354, 0.035, 5.895], [4.42, 8.197, 12.707], [2.321, 7.546, 5.858], [3.154, 10.064, 18.047], [7.944, 7.876, 19.894], [3.735, 4.303, 23.713], [6.18, 7.798, 23.761], [6.517, 0.613, 16.215], [6.5, 6.046, 21.949], [7.617, 0.798, 22.229], [6.796, 9.282, 14.081], [3.779, 6.042, 21.752], [4.06, 1.788, 15.748], [1.721, 8.098, 17.02], [9.034, 9.545, 21.752], [7.618, 4.297, 22.235], [8.988, 7.798, 23.709], [3.734, 0.798, 23.704], [2.369, 7.795, 22.23], [6.176, 0.793, 23.754], [1.461, 4.341, 18.43], [7.191, 4.421, 16.115], [9.286, 0.534, 14.622], [6.693, 7.711, 18.248], [4.26, 7.157, 15.682], [8.982, 0.8, 23.705], [5.245, 0.839, 19.932], [8.059, 9.602, 15.653], [10.282, 6.045, 23.338], [8.066, 0.755, 20.041], [2.369, 4.297, 22.235], [5.034, 9.544, 23.332], [6.499, 2.548, 21.946], [1.254, 9.546, 21.951], [6.651, 4.23, 18.437], [7.926, 2.544, 18.156], [6.179, 4.293, 23.764], [1.684, 9.165, 14.827], [9.028, 2.551, 21.752], [5.031, 6.044, 23.34], [2.366, 0.798, 22.233], [3.778, 2.554, 21.754], [9.465, 6.026, 19.698], [7.62, 7.795, 22.234], [4.079, 2.518, 19.682], [1.25, 6.045, 21.943], [8.373, 9.75, 17.79], [0.668, 6.171, 18.506], [10.378, 7.83, 19.993], [9.309, 2.638, 19.612], [8.986, 4.303, 23.71], [3.782, 9.543, 21.748], [1.249, 2.546, 21.943], [2.6, 0.706, 20.109], [10.495, 4.248, 19.997], [2.682, 4.295, 20.093], [5.429, 2.562, 18.103], [6.666, 0.881, 18.356], [5.213, 7.714, 19.848], [10.281, 9.545, 23.339], [4.13, 6.02, 19.613], [0.93, 7.794, 23.76], [0.925, 0.798, 23.762], [5.031, 2.546, 23.339], [5.198, 4.27, 19.924], [0.929, 4.294, 23.76], [7.886, 4.318, 20.103], [3.738, 7.796, 23.703], [9.36, 9.562, 19.585], [10.28, 2.546, 23.337], [4.22, 9.527, 19.672], [0.258, 1.425, 19.109], [6.189, 4.469, 14.375], [6.505, 9.544, 21.941], [9.028, 6.048, 21.752], [1.294, 7.884, 18.789], [5.182, 3.422, 12.336], [9.976, 6.378, 16.095], [2.576, 2.21, 16.483], [9.649, 3.998, 14.709], [9.157, 4.807, 16.367], [5.644, 5.986, 18.113], [8.248, 5.801, 18.041], [2.067, 3.892, 16.361], [4.358, 6.005, 11.486], [4.35, 9.77, 15.318], [5.436, 8.035, 14.399], [1.761, 6.336, 14.883], [0.784, 9.667, 18.819], [6.859, 8.005, 16.224], [1.603, 0.705, 16.709], [4.277, 4.514, 14.911], [0.259, 10.13, 13.959], [2.627, 9.59, 16.34], [5.78, 9.518, 18.308], [2.687, 7.776, 19.933], [0.706, 7.616, 15.59], [3.119, 5.622, 15.876], [2.559, 2.313, 18.293]]}, "structure_after_r2SCAN": {"cell_angstrom": [10.5, 10.5, 29.0], "elements": "Si Si O O Si O O Si O Si Si Si O O O O Si Si O O O O Si O O O O O Si O Si O O O O O Si O Si O Si O O O O O O O O O Si O Si Si Si Si O Si O O O O O Si Si O O O O O O Si O O O O O O Hf O O O O O Hf O O Hf O Hf O O Hf O O O Hf Hf O Hf Hf O O Hf O O O O Hf Hf O Hf Hf Hf O O O O Hf O O O O O O O Hf O Hf Hf O O Hf O O O O Hf Hf Hf O Hf O O Al O O Al O Ta O O O O O Ta O O O O O Ta Al O O Al Ta O", "tags": "100111101110010111010010101001011010100111000111111010001110000100111010112212212112222221111121121222211212222121211112221111112122212121211122111111111111111111111111", "positions_angstrom": [[9.236, 3.709, 12.986], [10.06, 7.42, 6.334], [2.42, 7.739, 7.473], [3.854, 8.074, 9.802], [5.334, 0.509, 15.01], [0.667, 3.359, 9.522], [6.644, 4.631, 10.532], [6.4, 3.985, 6.881], [1.831, 1.031, 13.329], [2.507, 1.457, 11.928], [5.531, 1.643, 12.154], [7.18, 6.887, 6.028], [9.618, 8.591, 7.386], [10.28, 3.387, 17.246], [2.889, 2.609, 8.397], [0.785, 9.191, 9.737], [0.923, 3.611, 11.085], [7.846, 3.997, 9.614], [6.654, 5.325, 5.938], [0.879, 5.212, 11.225], [2.307, 5.9, 5.677], [6.117, 7.909, 5.297], [5.136, 4.553, 11.079], [0.992, 3.598, 6.871], [4.241, 3.878, 9.971], [8.722, 7.001, 5.468], [9.994, 7.373, 11.029], [6.251, 1.048, 8.445], [8.091, 9.01, 7.751], [10.092, 8.531, 14.97], [3.432, 8.661, 8.323], [1.859, 0.759, 10.64], [10.185, 2.949, 11.918], [0.709, 1.144, 8.318], [7.719, 3.224, 13.006], [4.889, 4.062, 7.45], [9.857, 5.788, 11.187], [2.571, 5.163, 8.151], [4.986, 8.916, 5.922], [2.121, 7.696, 11.584], [1.504, 0.059, 9.237], [0.306, 9.475, 12.37], [0.806, 8.001, 5.43], [0.138, 6.085, 7.095], [6.625, 2.439, 6.3], [4.064, 1.076, 11.863], [8.131, 2.363, 9.71], [9.201, 5.314, 12.596], [6.526, 0.976, 11.068], [9.062, 5.002, 9.995], [3.719, 7.463, 11.326], [2.778, 10.134, 8.316], [0.715, 8.443, 11.191], [1.266, 2.675, 8.206], [3.678, 4.028, 8.517], [6.469, 0.862, 6.82], [6.372, 6.092, 13.58], [1.858, 0.22, 18.248], [5.931, 1.209, 13.648], [7.447, 4.266, 8.08], [7.717, 10.283, 6.764], [4.834, 8.659, 7.529], [3.55, 8.438, 5.236], [7.321, 0.897, 9.642], [1.484, 5.181, 6.925], [7.299, 7.582, 7.514], [2.292, 3.051, 11.717], [8.001, 9.902, 9.233], [3.274, 5.285, 17.522], [5.354, 0.035, 5.895], [4.622, 8.102, 12.528], [2.321, 7.546, 5.858], [3.257, 9.79, 17.569], [8.15, 7.526, 19.521], [3.961, 3.939, 23.287], [6.406, 7.433, 23.335], [6.698, 0.339, 15.922], [6.726, 5.681, 21.523], [7.843, 0.433, 21.803], [7.068, 9.05, 13.744], [4.005, 5.678, 21.327], [4.209, 1.518, 15.495], [2.014, 7.615, 16.594], [9.26, 9.181, 21.326], [7.844, 3.932, 21.809], [9.214, 7.433, 23.284], [3.96, 0.434, 23.278], [2.595, 7.43, 21.805], [6.401, 0.429, 23.328], [1.648, 3.995, 18.02], [7.4, 4.137, 15.805], [9.476, 0.4, 14.608], [6.891, 7.397, 17.879], [4.391, 6.974, 15.373], [9.208, 0.435, 23.279], [5.379, 0.48, 19.533], [8.278, 9.38, 15.324], [10.508, 5.681, 22.912], [8.244, 0.407, 19.654], [2.595, 3.932, 21.809], [5.26, 9.179, 22.906], [6.725, 2.183, 21.521], [1.48, 9.182, 21.525], [6.831, 3.878, 18.032], [8.077, 2.184, 17.777], [6.405, 3.928, 23.338], [1.96, 8.73, 14.416], [9.254, 2.186, 21.327], [5.257, 5.68, 22.914], [2.591, 0.433, 21.807], [4.004, 2.189, 21.328], [9.67, 5.689, 19.3], [7.846, 7.431, 21.808], [4.228, 2.166, 19.229], [1.476, 5.68, 21.518], [8.483, 9.388, 17.474], [0.821, 5.805, 18.057], [10.598, 7.494, 19.563], [9.496, 2.305, 19.191], [9.212, 3.939, 23.284], [4.008, 9.179, 21.322], [1.474, 2.182, 21.517], [2.77, 0.308, 19.701], [10.714, 3.889, 19.62], [2.893, 3.874, 19.651], [5.583, 2.22, 17.716], [6.834, 0.522, 18.021], [5.413, 7.381, 19.456], [10.507, 9.18, 22.914], [4.359, 5.671, 19.209], [1.156, 7.429, 23.334], [1.151, 0.433, 23.336], [5.257, 2.182, 22.914], [5.391, 3.903, 19.518], [1.155, 3.929, 23.335], [8.101, 3.978, 19.671], [3.964, 7.432, 23.277], [9.592, 9.251, 19.183], [10.506, 2.182, 22.912], [4.363, 9.162, 19.229], [0.362, 0.92, 18.774], [6.354, 4.222, 14.092], [6.731, 9.18, 21.515], [9.254, 5.683, 21.326], [1.488, 7.494, 18.336], [5.291, 3.35, 12.245], [10.157, 6.062, 15.588], [2.606, 1.868, 15.96], [9.814, 3.567, 14.483], [9.361, 4.515, 16.054], [5.85, 5.655, 17.72], [8.449, 5.534, 17.66], [2.196, 3.593, 15.997], [4.33, 5.916, 11.394], [4.598, 9.519, 14.992], [5.707, 7.809, 14.132], [1.954, 5.984, 14.423], [0.974, 9.269, 18.282], [7.015, 7.721, 15.852], [1.673, 0.318, 15.911], [4.481, 4.267, 14.719], [0.635, 10.176, 14.128], [2.941, 9.117, 15.878], [5.889, 9.172, 17.883], [2.885, 7.432, 19.486], [0.922, 7.302, 15.132], [3.276, 5.41, 15.536], [2.569, 1.822, 17.818]]}, "run_times": ["melt and quench of 2 cells with the learned potential PET-MAD, 64 runs (168 atoms): 2,241 to 5,120 s each on 4 vCPUs (AMD EPYC, Intel Xeon).", "r²SCAN relaxation, 128 runs (168 atoms): 85 to 1,260 s each on 16 vCPUs (AMD EPYC, Intel Xeon).", "HSE06 single point, 3 runs (168 atoms): 426 to 1,190 s each on 16 vCPUs (AMD EPYC, Intel Xeon)."]}